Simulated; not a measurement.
{"formula": "Sc4Te3Se", "space_group": "Cmmm", "property": "Bader charges", "method": {"name": "r²SCAN, with Bader's analysis of the density", "program": "our DFT code", "known_error": "In our tests on over 100 crystals, our DFT code's and VASP's mean charges of an element differed by 0.01 e in the median, and by about 0.3 e at most, in perchlorates, where our DFT code's match a calculation with all the electrons."}, "notes": ["Sites are numbered by element in the order of the structure's list, and are given only where an element's atoms differ by 0.05 e or more.", "A Bader charge is not an oxidation state: in a salt it's usually smaller, and in an alloy it also counts how the atoms share the space.", "Our own script averages the atoms' charges, and gives any maximum of the density on a bond between two like atoms of a non-metal or metalloid to those atoms.", "Electrons between the atoms, as in an electride, count as an atom's unless the density has a maximum there.", "The values leave out spin–orbit coupling."], "values": {"mean_charges_e": {"Sc": 1.52, "Te": -1.44, "Se": -1.77}, "charges_of_unlike_sites_e": {"Te1": -1.34, "Te2": -1.48}, "mean_basin_volumes_Å3": {"Sc": 12.4, "Te": 37.9, "Se": 30.6}}, "structure": {"cell": {"a": 8.182, "b": 11.585, "c": 4.091}, "sites": [["Sc", "4g", 0.218, 0, 0], ["Sc", "4j", 0, 0.2301, 0.5], ["Te", "2c", 0.5, 0, 0.5], ["Te", "4e", 0.25, 0.25, 0], ["Se", "2d", 0, 0, 0.5]], "relaxed_in": "r²SCAN", "starting_structure": "a calculated one from the Alexandria database"}, "ground_state": {"method": "r²SCAN", "program": "our DFT code", "energy_above_hull_meV_per_atom": 73, "magnetic_order": "none"}, "run_times": {"this_property": ["Our DFT code, r²SCAN single point with Bader charges (8 atoms, 432 k-points): 26 s on 4 vCPUs (AMD EPYC)."]}}